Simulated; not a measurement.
{"material": "amorphous Si₃₉C₂₉H₁₈N₁₄ at 1.949 g/cm³", "family": "covalent amorphous films", "design": {"base": "Si", "second": "H", "second_percent": 18, "third": "N", "third_percent": 14, "fourth": "C", "fourth_percent": 29, "packing": 76}, "nominal_atomic_percent": {"C": 29.0, "H": 18.0, "N": 14.0, "Si": 39.0}, "method": "One cell of this glass, which learned potentials quenched from the melt and DFT then relaxed. One cell's values scatter about the glass's. Springs hindered gas molecules from forming while it was hot, and where there is Si they also hinder any O from bonding to C or H. The density is an input. So fast a quench leaves far more dangling bonds than a real film has, and the composition may really crystallise or unmix. VASP then calculated the cells in r²SCAN+rVV10 at one k-point, without spin. A cell counts as relaxed if no force is over 0.15 eV/Å. A learned potential proposes how the ions follow a strain or a field, and directions in which it slides are pinned. That can leave one cell's modulus a fifth too high. The moduli are Voigt's averages, an upper bound. Neighbours are counted within 0.4 Å of the sum of their covalent radii but not across four-membered rings, and their means are over the atoms other than hydrogen. The mean bond length averages each kind of bond's median, and leaves out bonds to hydrogen. The formation energy is from the elements' crystals and molecules, whose runs had their own cutoff and k-meshes, with no correction. The electrons' responses are plain r²SCAN's. The spectrum is of independent electrons on a finer mesh, with the empty bands raised by HSE06's shift. The index is at 633 nm, from ε∞ in a finite field, with that spectrum's dispersion. A defect's absorption can pull a cell's index below √ε∞.", "check_against_measurements": {"summary": "Against measurements on deposited films, at their measured densities, this method's mean error, and its root-mean-square error in a change, were: Young's modulus 15% high and 31% (9 cases, and 4 with no value); index 31% high and 76% (10 cases, and 7 with no value); dielectric constant κ 4% low and 23% (13 cases, and 1 with no value). Over amorphous materials of all sorts, they were 1% high and 2% for 50 bond lengths, and 1% high and 13% for 53 coordination numbers. The index did no better than predicting no change. No formation energy or thermal conductivity was compared.", "properties": {"Young's modulus": {"bar": "missed, with an error in a change of 31%, against a bar of 22% and 143% for predicting no change", "least_change_taken_as_resolved": "37%"}, "dielectric constant κ": {"bar": "missed, with an error in a change of 23%, against a bar of 15% and 40% for predicting no change", "least_change_taken_as_resolved": "27%"}, "mean bond length": {"bar": "missed, with an error in a change of 2.7% among films, against a bar of 2% and 22% for predicting no change", "least_change_taken_as_resolved": "4%"}, "mean coordination number": {"bar": "missed, with an error in a change of 13% (15% among films), against a bar of 10% and 69% for predicting no change", "least_change_taken_as_resolved": "17%"}}, "failed": {"refractive index": "an error in a change of 76%, against a bar of 3.5% and 18% for predicting no change"}}, "atoms_in_the_cell": {"C": 33, "H": 20, "N": 16, "Si": 44}, "density_g_per_cm3": 1.949, "youngs_modulus_gpa": 123.973, "mean_coordination": 3.742, "mean_bond_length_angstrom": 1.881, "formation_energy_ev_per_atom": -0.132, "pressure_gpa": -7.865, "static_dielectric_constant": 7.046, "refractive_index": 2.15, "bulk_modulus_gpa": 55.464, "shear_modulus_gpa": 54.978, "electronic_dielectric_constant": 4.434, "hse06_gap_between_levels_at_gamma_ev": 0.771, "failures": [], "structure_from_the_learned_potential": {"cubic_cell_side_angstrom": 11.693, "positions_angstrom": {"C": [[10.185, 2.621, 0.312], [11.014, 4.722, 7.923], [2.61, 4.204, 0.768], [5.864, 10.897, 4.448], [5.283, 1.275, 2.034], [0.969, 5.042, 5.168], [8.278, 3.569, 9.61], [3.493, 1.11, 8.201], [10.815, 9.499, 2.364], [10.107, 3.345, 5.143], [8.573, 0.584, 5.099], [9.312, 5.588, 0.729], [0.077, 5.372, 11.095], [10.497, 6.775, 3.677], [5.712, 3.56, 3.912], [10.401, 11.324, 11.624], [7.052, 3.626, 0.955], [1.754, 1.682, 11.376], [11.279, 7.754, 6.712], [1.758, 9.994, 7.584], [9.274, 0.74, 8.95], [0.938, 2.355, 6.478], [8.069, 10.047, 10.209], [2.029, 3.467, 9.29], [9.449, 7.011, 9.307], [9.815, 1.725, 7.805], [10.699, 0.858, 2.891], [7.582, 1.146, 11.686], [0.511, 0.595, 8.929], [11.601, 3.934, 2.483], [8.047, 10.955, 2.255], [1.01, 6.584, 2.074], [1.213, 1.562, 1.101]], "H": [[0.851, 9.625, 0.276], [3.538, 4.549, 1.251], [1.932, 6.42, 7.41], [6.978, 5.809, 10.833], [2.048, 10.198, 6.546], [1.75, 0.756, 1.599], [2.478, 6.768, 11.387], [5.412, 10.203, 1.881], [2.337, 9.116, 7.893], [2.647, 10.789, 10.01], [2.138, 0.704, 11.07], [2.034, 7.617, 5.328], [7.324, 8.017, 2.118], [1.372, 10.985, 2.636], [0.202, 10.647, 4.624], [4.983, 10.312, 4.711], [3.912, 0.698, 7.268], [5.276, 1.763, 5.938], [7.145, 9.474, 10.376], [8.409, 6.657, 9.299]], "N": [[5.78, 4.104, 5.111], [3.327, 3.477, 6.392], [9.172, 6.246, 6.15], [8.588, 2.401, 2.789], [5.608, 3.24, 8.01], [10.319, 8.339, 11.388], [7.808, 10.675, 7.025], [10.743, 9.779, 9.045], [8.232, 7.895, 2.555], [2.72, 2.898, 3.526], [9.311, 9.261, 4.863], [10.885, 10.987, 6.647], [8.187, 5.063, 3.608], [7.986, 3.633, 6.517], [4.726, 2.373, 10.761], [6.623, 0.911, 9.037]], "Si": [[10.082, 3.316, 8.842], [2.192, 11.431, 8.757], [0.699, 2.156, 9.894], [3.004, 3.02, 10.976], [9.032, 2.181, 6.143], [10.698, 11.438, 9.719], [5.004, 3.183, 6.333], [8.873, 0.664, 3.242], [10.193, 6.429, 7.64], [0.012, 10.964, 3.212], [7.275, 3.765, 2.837], [0.481, 4.527, 9.46], [5.92, 2.055, 0.488], [6.064, 11.304, 2.642], [8.457, 11.186, 0.211], [9.991, 7.624, 5.288], [8.536, 2.42, 0.945], [10.75, 4.28, 0.74], [11.078, 9.668, 0.526], [7.251, 3.625, 8.055], [11.464, 0.942, 7.237], [1.197, 6.718, 6.156], [7.84, 4.769, 11.445], [6.995, 11.435, 5.631], [5.089, 1.802, 9.108], [1.626, 5.847, 0.486], [10.453, 2.714, 3.385], [11.593, 9.568, 7.514], [9.56, 8.826, 9.876], [10.275, 6.62, 11.09], [11.052, 1.155, 0.993], [11.543, 7.804, 2.581], [11.549, 3.895, 6.231], [9.323, 10.697, 5.938], [2.431, 2.628, 7.655], [7.975, 1.677, 9.963], [8.991, 9.392, 3.042], [2.136, 3.446, 5.139], [8.983, 6.32, 2.603], [4.455, 2.396, 3.184], [1.629, 3.135, 2.053], [8.757, 4.754, 5.305], [0.243, 5.504, 3.44], [7.811, 11.272, 8.668]]}}, "structure_relaxed_by_dft": {"cubic_cell_side_angstrom": 11.693, "positions_angstrom": {"C": [[10.23, 2.601, 0.296], [10.991, 4.732, 7.924], [2.59, 4.222, 0.755], [5.886, 10.861, 4.424], [5.336, 1.273, 2.03], [0.937, 5.045, 5.183], [8.286, 3.58, 9.613], [3.476, 1.111, 8.203], [10.835, 9.495, 2.374], [10.086, 3.331, 5.137], [8.569, 0.568, 5.079], [9.331, 5.581, 0.747], [0.069, 5.377, 11.081], [10.491, 6.771, 3.682], [5.744, 3.538, 3.958], [10.423, 11.316, 11.635], [7.081, 3.608, 0.953], [1.745, 1.689, 11.383], [11.247, 7.756, 6.72], [1.746, 9.999, 7.586], [9.28, 0.735, 8.95], [0.905, 2.352, 6.5], [8.069, 10.048, 10.22], [2.002, 3.462, 9.3], [9.43, 7.004, 9.323], [9.811, 1.705, 7.797], [10.73, 0.829, 2.901], [7.601, 1.139, 11.679], [0.498, 0.6, 8.943], [11.59, 3.927, 2.487], [8.073, 10.936, 2.228], [0.985, 6.574, 2.076], [1.248, 1.552, 1.118]], "H": [[0.874, 9.606, 0.277], [3.524, 4.554, 1.244], [1.921, 6.446, 7.414], [7.005, 5.818, 10.849], [2.013, 10.226, 6.542], [1.812, 0.759, 1.615], [2.453, 6.805, 11.386], [5.439, 10.172, 1.886], [2.354, 9.13, 7.87], [2.623, 10.802, 10.029], [2.082, 0.701, 11.044], [1.976, 7.64, 5.312], [7.317, 7.99, 2.142], [1.396, 10.967, 2.59], [0.3, 10.627, 4.628], [5.065, 10.188, 4.669], [3.891, 0.716, 7.256], [5.253, 1.818, 5.949], [7.145, 9.472, 10.389], [8.384, 6.661, 9.325]], "N": [[5.728, 4.237, 5.132], [3.293, 3.482, 6.408], [9.151, 6.233, 6.144], [8.658, 2.385, 2.763], [5.584, 3.262, 8.018], [10.323, 8.34, 11.395], [7.808, 10.681, 7.024], [10.733, 9.769, 9.045], [8.249, 7.879, 2.53], [2.684, 2.955, 3.532], [9.309, 9.259, 4.852], [10.884, 10.982, 6.651], [8.204, 5.035, 3.592], [8.005, 3.612, 6.549], [4.725, 2.396, 10.751], [6.627, 0.939, 9.014]], "Si": [[10.076, 3.297, 8.83], [2.18, 11.442, 8.761], [0.642, 2.176, 9.92], [3.01, 3.034, 10.979], [9.012, 2.168, 6.141], [10.697, 11.428, 9.722], [4.995, 3.255, 6.292], [8.893, 0.641, 3.221], [10.159, 6.424, 7.639], [0.054, 10.951, 3.215], [7.255, 3.715, 2.858], [0.491, 4.564, 9.431], [5.92, 2.046, 0.494], [6.067, 11.321, 2.614], [8.468, 11.18, 0.212], [9.962, 7.608, 5.289], [8.558, 2.413, 0.926], [10.761, 4.271, 0.756], [11.099, 9.663, 0.531], [7.226, 3.62, 8.065], [11.46, 0.939, 7.235], [1.17, 6.718, 6.154], [7.853, 4.757, 11.453], [7.002, 11.401, 5.612], [5.076, 1.834, 9.089], [1.617, 5.855, 0.478], [10.458, 2.694, 3.388], [11.584, 9.555, 7.515], [9.549, 8.819, 9.886], [10.269, 6.616, 11.109], [11.093, 1.133, 1.006], [11.566, 7.817, 2.622], [11.519, 3.888, 6.23], [9.33, 10.698, 5.93], [2.413, 2.629, 7.653], [7.984, 1.688, 9.963], [8.998, 9.379, 3.028], [2.13, 3.458, 5.131], [8.98, 6.291, 2.604], [4.514, 2.555, 3.084], [1.641, 3.155, 2.077], [8.702, 4.733, 5.307], [0.225, 5.493, 3.446], [7.804, 11.28, 8.666]]}}, "run_times": ["melt and quenches on learned NEPs in LAMMPS, and an anneal on PET-MAD-S 1.6, 6 runs (112 to 113 atoms): 3,491 to 5,198 s each on 4 vCPUs (AMD EPYC, Intel Xeon).", "r²SCAN+rVV10 relaxation in VASP, 4 runs (112 to 113 atoms): 765 to 1,805 s each on 16 vCPUs (AMD EPYC, Intel Xeon).", "r²SCAN response to a field in VASP, with no result: 107 s on 16 vCPUs (AMD EPYC).", "r²SCAN+rVV10 elastic constants in VASP, 4 runs (112 to 113 atoms): 1,155 to 2,161 s each on 16 vCPUs (AMD EPYC, Intel Xeon).", "HSE06 levels in VASP, 3 runs (113 atoms): 103 to 152 s each on 16 vCPUs (AMD EPYC, Intel Xeon).", "r²SCAN optical spectrum in VASP, 3 runs (113 atoms): 536 to 656 s each on 16 vCPUs (AMD EPYC).", "r²SCAN response to a field in VASP, 2 runs (113 atoms): 2,469 to 2,622 s each on 16 vCPUs (AMD EPYC).", "r²SCAN response to a field in VASP (again, by damped steps, as the Born charges had missed their sum rule), 2 runs (113 atoms): 3,245 to 3,361 s each on 16 vCPUs (AMD EPYC).", "r²SCAN+rVV10 force constants in VASP, 2 runs (113 atoms): 1,372 to 2,251 s each on 16 vCPUs (AMD EPYC)."]}